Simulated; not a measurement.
{"formula": "Mn2N", "space_group": "Cmcm", "property": "Bader charges", "method": {"name": "r²SCAN, with Bader's analysis of the density", "program": "our DFT code", "known_error": "In our tests on over 100 crystals, our DFT code's and VASP's mean charges of an element differed by 0.01 e in the median, and by about 0.3 e at most, in perchlorates, where our DFT code's match a calculation with all the electrons."}, "notes": ["A Bader charge is not an oxidation state: in a salt it's usually smaller, and in an alloy it also counts how the atoms share the space.", "Our own script averages the atoms' charges, and gives any maximum of the density on a bond between two like atoms of a non-metal or metalloid to those atoms.", "Electrons between the atoms, as in an electride, count as an atom's unless the density has a maximum there.", "The remaining notes are on the crystal's structure and ground state.", "r²SCAN can give a metal moments that are too large, or that the real one lacks, and can choose the wrong order.", "r²SCAN's large moments on Mn made several metals' volumes over 5% too large in our tests."], "caution": "The crystal's structure or ground state is in some doubt; see the notes after the results.", "values": {"mean_charges_e": {"Mn": 0.75, "N": -1.5}, "mean_basin_volumes_Å3": {"Mn": 11.5, "N": 10.3}}, "structure": {"cell": {"a": 2.973, "b": 4.792, "c": 9.333}, "sites": [["Mn", "8f", 0, 0.1882, 0.1165], ["N", "4c", 0, 0.5188, 0.25]], "relaxed_in": "r²SCAN", "starting_structure": "a calculated one from the Alexandria database"}, "ground_state": {"method": "r²SCAN", "program": "our DFT code", "energy_above_hull_meV_per_atom": 61, "magnetic_order": "antiferromagnetic"}, "notes_on_the_results": {"notes": ["The remaining notes are on the crystal's structure and ground state.", "The crystal's relaxation began in space group P6_3/mmc with 6 atoms in the primitive cell, and didn't keep that symmetry.", "Another structure of this formula, one built by analogy in space group P4_2/mnm, lies 56 meV per atom below the crystal.", "Another structure of this formula, one from the Materials Project in space group Pbcn, lies 24 meV per atom below the crystal.", "The ground state's bands, in r²SCAN, touch or overlap only slightly, and that functional can close a real gap."]}, "run_times": {"this_property": ["Our DFT code, r²SCAN single point with Bader charges (12 atoms, 672 k-points, spin-polarised): 6.8 min on 4 vCPUs (Intel Xeon)."]}}